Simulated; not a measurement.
{"formula": "TaPt3", "space_group": "P2_1/m", "property": "Bader charges", "method": {"name": "r²SCAN, with Bader's analysis of the density", "program": "our DFT code", "known_error": "In our tests on over 100 crystals, our DFT code's and VASP's mean charges of an element differed by 0.01 e in the median, and by about 0.3 e at most, in perchlorates, where our DFT code's match a calculation with all the electrons."}, "notes": ["Sites are numbered by element in the order of the structure's list, and are given only where an element's atoms differ by 0.05 e or more.", "A Bader charge is not an oxidation state: in a salt it's usually smaller, and in an alloy it also counts how the atoms share the space.", "Our own script averages the atoms' charges, and gives any maximum of the density on a bond between two like atoms of a non-metal or metalloid to those atoms.", "Electrons between the atoms, as in an electride, count as an atom's unless the density has a maximum there.", "The values leave out spin–orbit coupling."], "structure": {"cell": {"a": 4.893, "b": 5.564, "c": 9.324, "beta": 100.59}, "sites": [["Ta", "2e", 0.1213, 0.25, 0.3777], ["Ta", "2e", 0.2873, 0.25, 0.8728], ["Pt", "2e", 0.7077, 0.25, 0.1283], ["Pt", "2e", 0.8925, 0.25, 0.6244], ["Pt", "4f", 0.2088, 0.0014, 0.1227], ["Pt", "4f", 0.38, -0.0013, 0.6257]], "relaxed_in": "r²SCAN", "starting_structure": "a measured one from the Crystallography Open Database"}, "values": {"mean_charges_e": {"Ta": 1.84, "Pt": -0.61}, "charges_of_unlike_sites_e": {"Pt1": -0.59, "Pt2": -0.66, "Pt3": -0.61, "Pt4": -0.61}, "mean_basin_volumes_Å3": {"Ta": 11.8, "Pt": 16.9}}, "ground_state": {"method": "r²SCAN", "program": "our DFT code", "energy_above_hull_meV_per_atom": 0, "magnetic_order": "none"}, "run_times": {"this_property": ["Our DFT code, r²SCAN single point with Bader charges (16 atoms, 405 k-points): 24 s on 16 vCPUs (AMD EPYC)."]}}